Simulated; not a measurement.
{"formula": "Au2Al", "space_group": "Pnma", "property": "surface energy and work function", "of": {"face": "(0 0 1)", "termination": "Au, with Au at 0.35 Å and Al at 1.31 Å beneath it as cut"}, "method": {"name": "r²SCAN on a slab", "program": "dft", "known_error": "In our r²SCAN tests, work functions were 0.2 eV too low on average and up to 0.7 (37 faces of 16 crystals), and five elements' mean surface energies within 21% of measurement; compounds' are untested."}, "notes": ["The surface stress is rough: in our test on one face of a metal, it went from 0.8 to 1.9 N/m with the mesh and the thickness.", "The cut breaks 36.2 Au–Au (2.87 to 2.98 Å) and 9.0 Au–Al (2.68 Å) bonds per nm², for the two new faces together.", "The slab is bare and stoichiometric. A learned potential (PET-OMat) chose its cut and starting positions, from which r²SCAN relaxed it. A reconstruction may have been missed, and no other thickness was tried.", "The values leave out spin–orbit coupling."], "structure": {"cell": {"a": 6.791, "b": 3.256, "c": 8.944}, "sites": [["Au", "4c", 0.085, 0.25, 0.1154], ["Au", "4c", 0.149, 0.25, 0.4235], ["Al", "4c", 0.1335, 0.25, 0.7225]], "relaxed_in": "r²SCAN", "starting_structure": "a calculated one from the Materials Project", "slab": {"atoms": 24, "thickness_A": 17.9, "surface_cell": {"a": 3.26, "b": 6.79, "gamma": 90.0}}}, "values": {"surface_energy_J_per_m2": 1.17, "work_function_eV": 4.89, "tensile_surface_stress_averaged_over_directions_N_per_m": 2.3, "outer_atoms_move_out_from_slab_middle_A": {"Au": 0.03}}, "ground_state": {"method": "r²SCAN", "program": "dft", "energy_above_hull_meV_per_atom": 0, "magnetic_order": "none"}, "run_times": {"this_property": ["The learned potential PET-OMat, first guess at the structure, which DFT may not use (12 atoms): 7 s on 4 vCPUs (AMD EPYC).", "The learned potential PET-OMat, screening and relaxations of candidate slabs, 3 runs (at most 112 atoms): from 46 s (1 face) to 5.1 min (15 faces) on 16 vCPUs, summing to 6.8 min.", "r²SCAN relaxation in a fixed cell, 3 runs (cell with vacuum): from 3.1 min (24 atoms, 72 k-points, 5 steps) to 17 min (60 atoms, 18 k-points, 12 steps) on 16 vCPUs, summing to 28 min.", "r²SCAN single point, 6 runs: from 13 s (12 atoms, 1,088 k-points) to 4.2 min (60 atoms, 42 k-points, cell with vacuum) on 16 vCPUs, summing to 9.1 min.", "Together these used 12 vCPU-hours.", "These runs were for 3 cuts of its faces together."]}}